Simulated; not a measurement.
{"formula": "Nb2Se3", "space_group": "P2_1/m", "property": "pair of antisites", "of": {"defect": "Nb and Se on each other's sites", "charge": 0}, "method": {"name": "r²SCAN supercell, relaxed in a fixed cell", "program": "dft", "known_error": "It wasn't checked against measurement; in seven tests a larger cell changed it by up to 0.34 eV, and may change it by more where the two atoms aren't neighbours or leave their sites."}, "notes": ["Two nearby atoms of unlike elements, from among Nb and Se, were exchanged in a supercell of 60 atoms that repeats every 10.0 Å, and all atoms were relaxed in the fixed cell.", "An element's sites are numbered in the order in which the structure lists them."], "values": {"energy_to_exchange_two_nearby_atoms_eV": 6.15}, "structure": {"cell": {"a": 6.601, "b": 3.471, "c": 9.293, "beta": 104.17}, "sites": [["Nb", "2e", 0.1148, 0.25, 0.1341], ["Nb", "2e", 0.3216, 0.25, 0.5023], ["Se", "2e", 0.5248, 0.25, 0.298], ["Se", "2e", 0.7304, 0.25, 0.0123], ["Se", "2e", 0.9666, 0.25, 0.6576]], "relaxed_in": "r²SCAN", "starting_structure": "a measured one from the Crystallography Open Database"}, "ground_state": {"method": "r²SCAN", "program": "dft", "energy_above_hull_meV_per_atom": 38, "magnetic_order": "none"}, "notes_on_the_results": {"notes": ["The cheapest pair that stays exchanged is Nb1–Se2 (4.29 Å), whose exchange takes 6.15 eV.", "The mean distance to the atoms that were nearest to each site goes from 2.65 to 2.97 Å with Se on Nb1's site (6 Se, which end at 2.30 to 3.66 Å) and from 2.55 to 2.78 Å with Nb on Se2's site (3 Nb, which end at 2.55 to 2.92 Å). The distances that shorten by 0.4 Å or more, to under 3.6 Å, are 2 Nb–Se from 3.47 to 2.56 Å, 1 Nb–Se from 3.11 to 2.56 Å and 2 Nb–Se from 3.45 to 2.77 Å. Besides, 1 Se and 1 Nb move by 0.8 to 0.9 Å.", "It has a net moment of 0.22 μB.", "The swap is set against the supercell relaxed without it, which lies 0.14 eV under the undistorted crystal. A learned potential (PET-OMat) gave DFT its first guesses. It also pushed the atoms around this pair to look for other minima, and the lowest that it reached in that way led DFT to a higher form. Also relaxed: Nb2–Se2 (5.02 Å), 0.01 eV higher; Nb1–Se2 (4.29 Å) from a pushed guess, 0.16 eV higher; Nb2–Se2 (4.85 Å) from its first guess, 0.18 eV higher; another Nb2–Se2 (4.85 Å) from its first guess, 0.18 eV higher; Nb2–Se2 (4.92 Å), 0.26 eV higher; Nb2–Se2 (4.85 Å) from a pushed guess, 0.26 eV higher; another Nb2–Se2 (4.85 Å) from a pushed guess, 0.26 eV higher; Nb1–Se2 (4.48 Å) from a pushed guess, 0.47 eV higher; Nb1–Se2 (4.48 Å) from its first guess, 0.50 eV higher; Nb2–Se1 (4.32 Å), 0.53 eV higher; Nb1–Se1 (4.44 Å) from its first guess, 0.74 eV higher; Nb1–Se3 (4.29 Å), 0.93 eV higher; and 3 more. Part of that comparison is only on the relaxation's coarser k-points. Nb2–Se3 (2.73 Å), Nb1–Se2 (2.51 Å), Nb1–Se2 (2.57 Å), Nb2–Se1 (2.56 Å), Nb2–Se1 (2.58 Å), Nb1–Se1 (2.76 Å) and Nb1–Se3 (2.75 Å) don't count, since on relaxing one of the two atoms goes back to its own site. The relaxation kept any symmetry that the pair has, which may be all that stops its atoms from going back."]}, "run_times": {"this_property": ["The learned potential PET-OMat, relaxations of a supercell with an antisite pair, 2 runs (60 atoms): 83 s (12 defect positions) and 1.7 min (6 defect positions) on 16 vCPUs (AMD EPYC).", "r²SCAN relaxation in a fixed cell, 26 runs (60 atoms, 18 k-points): from 2.1 min (8 steps) to 11 min (spin-polarised, 8 steps) on 16 vCPUs (AMD EPYC), summing to 1.9 h.", "r²SCAN single point, 43 runs: from 15 s (10 atoms, 720 k-points) to 9.2 min (60 atoms, 18 k-points, spin-polarised) on 16 vCPUs, summing to 2.8 h.", "r²SCAN single point (10 atoms, 108 k-points): 12 s on 4 vCPUs (AMD EPYC).", "r²SCAN single point (60 atoms, 120 k-points, spin-polarised): 12 min on 32 vCPUs (AMD EPYC).", "Together these used 83 vCPU-hours.", "Its runs, timed or not, include those on the perfect crystal."]}}